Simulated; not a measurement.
{"molecule": "TaMeCl2", "what": "The cross section and rate for the ionisation of dichloro(methyl)tantalum by electrons, with its polarisability, in the gas", "formula": "CH3Cl2Ta", "ligands": {"Me": "methyl"}, "about": "Each species is calculated as one molecule in vacuum, in its lowest form found. Molecules are chosen to fill series, and some have never been made.", "series": ["The ions of MMeCl2, in the gas", "The ions of TaCl2X, in the gas", "The ions of TaMe₃₋ₙClₙ, in the gas", "The ions of TaMeClₙ, in the gas"], "method": {"structure": "The lowest form found of the neutral, a triplet, from starts that the learned potential OrbMol-v2 proposed. It was relaxed in ωB97X-D3(BJ), in PySCF.", "cross_section": "The binary-encounter-Bethe (BEB) model of Kim and Rudd (Phys. Rev. A 50, 3954), a formula with no fitted constant, on the binding and kinetic energies of Hartree–Fock orbitals from PySCF 2.15.1. Those are in def2-TZVP. The level with the largest share (98%) of the orbital that ωB97X-D3(BJ)'s ion lacks is moved to ωB97M-V's vertical ionisation energy, as is any that lies above that, and the others keep Hartree–Fock's energies, which are often too deep. The rates depend strongly on those levels, so they're rougher than the peak. It's the total over all the ions that a collision gives, but leaves out excitation followed by autoionisation. Orbitals of like energies are listed together. Atoms beyond Ne have that basis uncontracted, and SBKJC core potentials, after Huo and Kim (Chem. Phys. Lett. 319, 576). Ionisation from those cores is left out.", "on_G₀W₀'s_levels": "The same sum, on ωB97X-D3(BJ)'s orbitals in that basis, with their binding energies from PySCF's G₀W₀ (density-fitted, by analytic continuation), and with no level moved. Each estimates a band of the photoelectron spectrum, without spin–orbit coupling, though beyond about 20 eV a real band often breaks up into satellites. Levels that DFT puts deeper than 40 eV only keep DFT's energies, and are marked so. A level's make-up is Löwdin's, in the free atoms' orbitals. Each spin has levels of its own, which only roughly stand for the ion's multiplets.", "dipole_and_polarisability": "ωB97M-V without its VV10 term, in PySCF, with all electrons in x2c-TZVPPall and diffuse functions. The polarisability is the electronic part alone, from the dipole in small static fields."}, "checks_against_measurements": ["On 1 measured peak cross section of a transition metal's compound, BEB on Hartree–Fock's levels is off by 0.30 Å² (2.0%), but that is too few to judge. BEB on G₀W₀'s levels is off by 9.7%.", "The rates, and the cross sections away from the peak, aren't checked.", "On 23 measured first photoelectron bands of transition metals' compounds (mostly closed shells), G₀W₀ is off by a mean of 0.25 eV (2.6%) and at most 0.7 eV, which passes the limit of 5% that was set beforehand. Their deeper levels aren't checked.", "On 16 measured polarisabilities (of hydrides, halides, three metallocenes and OsO4), ωB97M-V is off by a mean of 0.31 Å³ (3.6%), which passes the limit of 6% that was set beforehand, as do its trends. It had no case like this one, so this counts as unchecked."], "doubts": ["Some of these results are doubtful; see the notes after them."], "vertical_ionisation_energy_eV": {"ωB97M-V": 7.5, "PBE0-D3(BJ)": 7.48, "r²SCAN-D4": 7.4, "B2GP-PLYP-D3(BJ)": 7.39, "CCSD(T)": 7.47}, "Hartree–Fock_orbitals_[binding_eV,kinetic_eV,electrons]": [[9.2, 40.8, 1, "moved to the ionisation energy"], [9.6, 31.6, 1], [11.6, 31.2, 2], [12.9, 22.8, 4], [13.3, 22.6, 4], [13.8, 26.2, 2], [15.1, 24.7, 5], [15.3, 25.1, 1], [25.1, 33.2, 2], [29.3, 15.8, 3], [29.7, 15.2, 1], [48.2, 47.1, 2], [49.8, 45.9, 1], [51.3, 45.8, 3], [88.8, 35.8, 2], [304.8, 435.9, 2]], "BEB_cross_section_Å²": {"8 eV": 0.0536, "10 eV": 0.308, "12 eV": 0.703, "15 eV": 2.14, "20 eV": 5.66, "30 eV": 10.0, "50 eV": 13.3, "70 eV": 13.9, "100 eV": 13.3, "200 eV": 10.4, "500 eV": 5.98, "1000 eV": 3.6}, "its_peak": {"eV": 70, "Å²": 13.9}, "BEB_rate_coefficient_for_Maxwellian_electrons_m³_per_s": {"kT = 2 eV": {"value": 4.8e-16, "with_the_methods'_highest_and_lowest_ionisation_energies": [4.8e-16, 5.1e-16]}, "kT = 3 eV": {"value": 3.4e-15, "with_the_methods'_highest_and_lowest_ionisation_energies": [3.4e-15, 3.4e-15]}, "kT = 5 eV": {"value": 2e-14, "with_the_methods'_highest_and_lowest_ionisation_energies": [2e-14, 2.1e-14]}, "kT = 10 eV": {"value": 1e-13, "with_the_methods'_highest_and_lowest_ionisation_energies": [1e-13, 1e-13]}}, "on_G₀W₀'s_levels": {"G₀W₀_levels_[binding_eV,kinetic_eV,electrons,make-up]": [[7.4, 40.3, 1, "86% Ta 5d"], [8.3, 31.0, 1, "72% Ta 5d, 25% Ta 6s"], [10.6, 31.9, 1, "65% C 2p"], [10.8, 31.6, 1, "61% C 2p"], [12.2, 23.2, 4, "94% Cl 3p"], [12.5, 22.9, 4, "86% Cl 3p"], [13.0, 26.5, 2, "81% Cl 3p"], [14.2, 24.9, 2, "78% Cl 3p"], [14.2, 25.2, 4, "54% C 2p, 34% H 1s"], [22.0, 34.0, 2, "51% C 2s, 40% H 1s"], [24.8, 15.7, 4, "90% Cl 3s"], [44.4, 46.9, 2, "99% Ta 5p", "DFT's"], [45.9, 46.0, 4, "98% Ta 5p", "DFT's"], [79.8, 36.4, 2, "98% Ta 5s", "DFT's"], [279.1, 435.5, 2, "99% C 1s", "DFT's"]], "BEB_cross_section_Å²": {"8 eV": 0.0748, "10 eV": 0.497, "12 eV": 1.06, "15 eV": 3.19, "20 eV": 7.09, "30 eV": 11.9, "50 eV": 15.3, "70 eV": 15.7, "100 eV": 14.9, "200 eV": 11.5, "500 eV": 6.58, "1000 eV": 3.95}, "its_peak": {"eV": 66, "Å²": 15.7}, "BEB_rate_coefficient_for_Maxwellian_electrons_m³_per_s": {"kT = 2 eV": 7.2e-16, "kT = 3 eV": 4.7e-15, "kT = 5 eV": 2.6e-14, "kT = 10 eV": 1.2e-13}, "agreement": "Its first level, at 7.35 eV, is 2% below ωB97M-V's vertical ionisation energy without its spin–orbit shift. Its peak is 13% above that on Hartree–Fock's levels, and its rate at kT = 3 eV is 39% above theirs."}, "in_ωB97M-V": {"dipole_moment_D": 0.69, "mean_polarisability_Å³": 13.0}, "atoms_in_ωB97X-D3(BJ)_Å": "Ta 0.000 0.000 0.000; C 0.171 -0.211 -2.124; H -0.713 0.276 -2.558; H 1.056 0.284 -2.539; H 0.167 -1.255 -2.457; Cl -1.873 1.146 0.650; Cl 1.837 -1.033 0.909", "notes_on_the_results": {"doubts": ["The methods disagree on the spin of TaMeCl2: the singlet is lower in ωB97M-V, by up to 0.02 eV. The relaxed TaMeCl2 is taken as the triplet in every method."]}, "run_times": ["ωB97X-D3(BJ) relaxations of a neutral species, with its vibrations, and its single points in four functionals and with spin–orbit coupling, and its ions at that structure, its Hartree–Fock orbitals and its dipole in small fields, in PySCF (7 atoms): 1,909 s on 4 vCPUs (AMD EPYC).", "ωB97X-D3(BJ) single points of a neutral and its cation, with the neutral's Hartree–Fock orbitals and G0W0 levels, in PySCF (7 atoms): 79 s on 4 vCPUs (Intel Xeon)."]}